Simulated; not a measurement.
{"formula": "Ru2AuZn9", "space_group": "P4/mmm", "property": "Bader charges", "method": {"name": "r²SCAN, with Bader's analysis of the density", "program": "our DFT code", "known_error": "In our tests on over 100 crystals, our DFT code's and VASP's mean charges of an element differed by 0.01 e in the median, and by about 0.3 e at most, in perchlorates, where our DFT code's match a calculation with all the electrons."}, "notes": ["Sites are numbered by element in the order of the structure's list, and are given only where an element's atoms differ by 0.05 e or more.", "A Bader charge is not an oxidation state: in a salt it's usually smaller, and in an alloy it also counts how the atoms share the space.", "Our own script averages the atoms' charges, and gives any maximum of the density on a bond between two like atoms of a non-metal or metalloid to those atoms.", "Electrons between the atoms, as in an electride, count as an atom's unless the density has a maximum there.", "The values leave out spin–orbit coupling."], "values": {"mean_charges_e": {"Ru": -0.53, "Au": -0.83, "Zn": 0.21}, "charges_of_unlike_sites_e": {"Zn1": 0.27, "Zn2": 0.18, "Zn3": 0.19, "Zn4": 0.22}, "mean_basin_volumes_Å3": {"Ru": 17.3, "Au": 20.6, "Zn": 12.4}}, "structure": {"cell": {"a": 3.788, "c": 11.632}, "sites": [["Ru", "2g", 0, 0, 0.3467], ["Au", "1a", 0, 0, 0], ["Zn", "1c", 0.5, 0.5, 0], ["Zn", "2e", 0, 0.5, 0.5], ["Zn", "2h", 0.5, 0.5, 0.3338], ["Zn", "4i", 0, 0.5, 0.1779]], "relaxed_in": "r²SCAN", "starting_structure": "a calculated one from the Alexandria database"}, "ground_state": {"method": "r²SCAN", "program": "our DFT code", "energy_above_hull_meV_per_atom": 30, "magnetic_order": "none"}, "run_times": {"this_property": ["Our DFT code, r²SCAN single point with Bader charges (12 atoms, 486 k-points): 37 s on 4 vCPUs (AMD EPYC)."]}}